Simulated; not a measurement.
{"material": "amorphous Si₅₁Ca₄₉ oxide", "family": "silicate glasses and oxynitrides", "design": {"base": "Si", "second": "Ca", "second_percent": 49, "third": null, "third_percent": 0, "fourth": null, "fourth_percent": 0, "nitrogen": 0}, "nominal_atomic_percent": {"Ca": 19.52, "O": 60.16, "Si": 20.32}, "method": "One cell of this glass, which learned potentials quenched from the melt and DFT then relaxed. One cell's values scatter about the glass's. Springs kept the hot anions from pairing. So fast a quench leaves more disorder than a real glass has, and the composition may really crystallise or unmix. VASP then calculated the cells in r²SCAN+rVV10 at one k-point, without spin. A learned potential proposes how the ions follow a strain or a field, and directions in which it slides are pinned. That can leave one cell's modulus a fifth too high. The moduli are Voigt's averages, an upper bound. Neighbours are counted within 1.32 times the cation's usual distance to its three nearest anions, and their means are over the cations. The mean bond length averages each kind of bond's median. The formation energy is from the elements' crystals and molecules, with no correction. The electrons' responses are plain r²SCAN's. The spectrum is of independent electrons on a finer mesh, with the empty bands raised by HSE06's shift. Tauc's line is fitted where α is 30,000 to 200,000 per cm, and no gap is given where it ends well below the cells' lowest transitions. The index is at 633 nm, from ε∞ in a finite field, with that spectrum's dispersion.", "check_against_measurements": {"summary": "Against measurements on dense films and bulk glasses of oxides and oxynitrides, this method's mean error, and its root-mean-square error in a change, were: density 1% low and 5% (45 cases); Young's modulus 18% low and 21% (29 cases); index 1% high and 3% (34 cases); dielectric constant κ 3% low and 37% (76 cases); Tauc gap 13% low and 23% (31 cases, and 1 with no value). Over amorphous materials of all sorts, they were 1% high and 2% for 50 bond lengths, and 1% high and 13% for 53 coordination numbers. No formation energy or thermal conductivity was compared.", "properties": {"density": {"bar": "met", "least_change_taken_as_resolved": "12%"}, "Young's modulus": {"bar": "missed, with an error in a change of 21% (23% among films), against a bar of 11% and 64% for predicting no change", "least_change_taken_as_resolved": "26%"}, "refractive index": {"bar": "missed, with an error in a change of 4.1% among films, against a bar of 3.5% and 19% for predicting no change", "least_change_taken_as_resolved": "7%"}, "dielectric constant κ": {"bar": "missed, with an error in a change of 37% (45% among films), against a bar of 15% and 90% for predicting no change", "least_change_taken_as_resolved": "57%"}, "Tauc gap": {"bar": "missed, with an error in a change of 23%, against a bar of 9% and 39% for predicting no change", "least_change_taken_as_resolved": "26%"}, "mean bond length": {"bar": "missed, with an error in a change of 2.7% among films, against a bar of 2% and 22% for predicting no change", "least_change_taken_as_resolved": "4%"}, "mean coordination number": {"bar": "missed, with an error in a change of 13% (15% among films), against a bar of 10% and 69% for predicting no change", "least_change_taken_as_resolved": "17%"}}}, "atoms_in_the_cell": {"Ca": 19, "O": 59, "Si": 20}, "density_g_per_cm3": 2.801, "youngs_modulus_gpa": 62.094, "mean_coordination": 5.026, "mean_bond_length_angstrom": 2.073, "formation_energy_ev_per_atom": -3.205, "static_dielectric_constant": 9.22, "refractive_index": 1.637, "tauc_gap_ev": 6.264, "bulk_modulus_gpa": 57.997, "shear_modulus_gpa": 23.493, "electronic_dielectric_constant": 2.637, "hse06_gap_between_levels_at_gamma_ev": 5.702, "failures": [], "structure_from_the_learned_potential": {"cubic_cell_side_angstrom": 11.07, "positions_angstrom": {"Ca": [[7.348, 2.253, 2.92], [1.229, 1.242, 1.771], [3.875, 2.088, 5.876], [4.478, 0.721, 2.027], [3.852, 9.687, 8.223], [6.864, 5.813, 10.413], [8.935, 0.209, 0.685], [10.354, 0.709, 5.306], [0.084, 9.698, 7.451], [7.314, 9.845, 7.444], [5.292, 7.235, 6.278], [2.472, 5.301, 3.934], [2.209, 9.309, 4.409], [5.361, 1.474, 9.357], [9.502, 5.513, 2.863], [6.791, 3.928, 7.516], [5.334, 7.294, 2.528], [10.171, 7.402, 10.68], [3.006, 5.927, 0.282]], "O": [[8.638, 0.174, 3.055], [9.011, 9.075, 0.659], [6.302, 0.029, 0.706], [8.919, 6.611, 9.028], [9.261, 0.157, 7.362], [8.917, 1.509, 9.72], [7.332, 8.778, 2.72], [1.156, 3.318, 0.331], [9.711, 7.922, 6.665], [2.116, 3.364, 5.096], [8.936, 5.327, 6.714], [3.512, 0.81, 7.876], [8.345, 9.458, 5.041], [6.296, 10.805, 4.02], [5.371, 9.822, 6.411], [1.601, 8.925, 0.08], [1.126, 6.849, 7.61], [6.141, 5.274, 5.813], [4.729, 3.119, 7.868], [8.575, 2.485, 1.022], [7.606, 4.385, 3.644], [10.371, 3.219, 5.47], [5.265, 5.442, 8.872], [3.104, 1.556, 0.33], [2.116, 9.157, 6.706], [3.7, 7.505, 7.828], [1.697, 10.684, 9.204], [2.493, 10.307, 2.215], [5.839, 10.072, 9.376], [5.233, 5.504, 0.953], [8.973, 2.89, 7.519], [10.665, 9.248, 9.551], [0.457, 1.768, 3.737], [3.198, 7.698, 1.749], [4.708, 8.655, 4.212], [8.109, 6.65, 1.2], [9.763, 7.374, 3.977], [2.673, 7.011, 5.363], [10.942, 5.66, 0.961], [4.129, 9.689, 0.263], [6.397, 8.383, 0.378], [0.937, 0.831, 6.967], [0.394, 4.518, 3.519], [0.16, 4.373, 7.613], [7.26, 7.536, 7.247], [1.72, 2.257, 9.142], [5.357, 2.849, 1.927], [5.034, 5.068, 3.49], [3.52, 3.872, 10.138], [5.857, 2.834, 4.846], [7.283, 3.596, 9.912], [10.95, 9.574, 5.054], [3.116, 4.428, 1.921], [3.83, 0.097, 4.574], [9.887, 3.926, 10.282], [1.037, 5.407, 9.824], [6.989, 1.285, 7.891], [0.119, 0.109, 0.298], [2.756, 4.852, 7.87]], "Si": [[5.019, 10.111, 4.861], [1.267, 5.353, 8.194], [2.831, 9.149, 1.147], [1.934, 0.938, 8.198], [9.745, 8.481, 5.075], [6.228, 4.374, 4.5], [4.114, 4.378, 8.639], [4.726, 4.324, 1.975], [8.691, 6.843, 7.457], [2.423, 2.704, 10.533], [2.423, 7.573, 6.853], [7.841, 8.218, 1.252], [0.649, 3.227, 4.423], [0.138, 4.534, 10.962], [7.722, 10.083, 3.66], [9.907, 4.014, 6.802], [0.681, 10.078, 10.363], [8.6, 2.943, 10.56], [8.57, 1.397, 8.109], [5.735, 9.83, 10.959]]}}, "structure_relaxed_by_dft": {"cubic_cell_side_angstrom": 11.036, "positions_angstrom": {"Ca": [[7.34, 2.238, 2.938], [1.252, 1.231, 1.765], [3.878, 2.081, 5.869], [4.473, 0.724, 2.06], [3.846, 9.672, 8.226], [6.839, 5.797, 10.38], [8.92, 0.207, 0.7], [10.297, 0.693, 5.247], [0.084, 9.678, 7.413], [7.287, 9.827, 7.431], [5.28, 7.23, 6.261], [2.469, 5.296, 3.92], [2.203, 9.296, 4.387], [5.368, 1.494, 9.356], [9.47, 5.479, 2.842], [6.77, 3.912, 7.476], [5.314, 7.262, 2.53], [10.152, 7.383, 10.645], [2.962, 5.901, 0.304]], "O": [[8.638, 0.17, 3.065], [8.976, 9.046, 0.647], [6.27, 0.01, 0.739], [8.899, 6.571, 9.007], [9.236, 0.153, 7.326], [8.878, 1.488, 9.697], [7.306, 8.753, 2.718], [1.152, 3.3, 0.333], [9.692, 7.884, 6.642], [2.124, 3.351, 5.076], [8.896, 5.31, 6.685], [3.503, 0.815, 7.847], [8.315, 9.424, 5.043], [6.282, 10.794, 4.014], [5.347, 9.798, 6.397], [1.572, 8.877, 0.073], [1.119, 6.855, 7.594], [6.126, 5.275, 5.8], [4.719, 3.113, 7.844], [8.553, 2.478, 1.036], [7.594, 4.371, 3.635], [10.333, 3.198, 5.446], [5.267, 5.442, 8.827], [3.119, 1.543, 0.313], [2.127, 9.156, 6.679], [3.693, 7.496, 7.819], [1.689, 10.65, 9.167], [2.493, 10.275, 2.195], [5.842, 10.057, 9.352], [5.208, 5.484, 0.945], [8.946, 2.887, 7.508], [10.608, 9.227, 9.503], [0.452, 1.764, 3.709], [3.17, 7.659, 1.763], [4.694, 8.646, 4.182], [8.085, 6.612, 1.206], [9.697, 7.344, 3.945], [2.675, 6.998, 5.348], [10.915, 5.645, 0.962], [4.099, 9.619, 0.22], [6.368, 8.338, 0.384], [0.923, 0.833, 6.926], [0.395, 4.52, 3.518], [0.169, 4.367, 7.569], [7.238, 7.527, 7.235], [1.703, 2.257, 9.106], [5.358, 2.828, 1.931], [5.019, 5.041, 3.48], [3.509, 3.874, 10.102], [5.863, 2.824, 4.858], [7.232, 3.56, 9.889], [10.92, 9.53, 5.024], [3.101, 4.387, 1.919], [3.811, 0.117, 4.551], [9.845, 3.911, 10.246], [1.034, 5.386, 9.793], [6.961, 1.284, 7.856], [0.122, 0.113, 0.3], [2.752, 4.85, 7.832]], "Si": [[5.0, 10.097, 4.848], [1.263, 5.351, 8.164], [2.811, 9.104, 1.132], [1.922, 0.941, 8.157], [9.711, 8.44, 5.056], [6.216, 4.367, 4.492], [4.108, 4.381, 8.606], [4.715, 4.299, 1.966], [8.663, 6.82, 7.437], [2.421, 2.694, 10.493], [2.42, 7.569, 6.836], [7.815, 8.182, 1.254], [0.649, 3.215, 4.41], [0.132, 4.514, 10.928], [7.7, 10.051, 3.66], [9.875, 4.001, 6.775], [0.667, 10.044, 10.321], [8.563, 2.925, 10.533], [8.545, 1.39, 8.08], [5.713, 9.787, 10.931]]}}, "run_times": ["melt and quench on the learned potential PET-MAD-S 1.6, 6 runs (98 to 100 atoms): 3,432 to 4,576 s each on 4 vCPUs (AMD EPYC, Intel Xeon).", "r²SCAN+rVV10 relaxation in VASP, 6 runs (98 to 100 atoms): 260 to 556 s each on 16 vCPUs (AMD EPYC, Intel Xeon).", "r²SCAN response to a field in VASP, 4 runs (98 to 100 atoms): 833 to 2,297 s each on 16 vCPUs (AMD EPYC, Intel Xeon).", "r²SCAN+rVV10 force constants in VASP, 4 runs (98 to 100 atoms): 438 to 1,068 s each on 16 vCPUs (AMD EPYC, Intel Xeon).", "r²SCAN+rVV10 elastic constants in VASP, 6 runs (98 to 100 atoms): 647 to 1,082 s each on 16 vCPUs (AMD EPYC, Intel Xeon).", "HSE06 levels in VASP, 4 runs (98 to 100 atoms): 130 to 263 s each on 16 vCPUs (AMD EPYC, Intel Xeon).", "r²SCAN optical spectrum in VASP, 4 runs (98 to 100 atoms): 513 to 703 s each on 16 vCPUs (AMD EPYC, Intel Xeon)."]}